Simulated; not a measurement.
{"material": "amorphous In₃₆Al₂₇Si₂₃Sn₁₄ oxide", "family": "amorphous oxide semiconductors", "design": {"base": "In", "second": "Al", "second_percent": 27, "third": "Sn", "third_percent": 14, "fourth": "Si", "fourth_percent": 23}, "nominal_atomic_percent": {"Al": 10.06, "In": 13.41, "O": 62.76, "Si": 8.57, "Sn": 5.21}, "method": "The learned potential PET-MAD-S 1.6 cooled 6 melts of about 101 atoms (starting temperature 3800 to 4100 K) at 83 to 89 K/ps, with its pressure corrected to DFT's, to 45% of their starting temperature, and then to 300 K in a few ps. r²SCAN+rVV10 then relaxed each glass's atoms and volume at 0 K. Springs kept the hot anions from pairing. So fast a quench leaves more disorder than a real glass has, and the composition may really crystallise or unmix. VASP then calculated the cells in r²SCAN+rVV10 at one k-point, without spin. A cell counts as relaxed if no force is over 0.15 eV/Å. A learned potential proposes how the ions follow a strain or a field, and directions in which it slides are pinned. That can leave one cell's modulus a fifth too high. The moduli are Voigt's averages, an upper bound. Neighbours are counted within 1.32 times the cation's usual distance to its three nearest anions, and their means are over the cations. The mean bond length averages each kind of bond's median. The formation energy is from the elements' crystals and molecules, whose runs had their own cutoff and k-meshes, with no correction. The electrons' responses are plain r²SCAN's. The spectrum is of independent electrons on a finer mesh, with the empty bands raised by HSE06's shift. Tauc's line is fitted where α is 30,000 to 200,000 per cm, and no gap is given where it ends well below the cells' lowest transitions. The index is at 633 nm, from ε∞ in a finite field, with that spectrum's dispersion.", "check_against_measurements": {"summary": "Against measurements on dense films and bulk glasses of oxides and oxynitrides, this method's mean error, and its root-mean-square error in a change, were: density 1% low and 5% (45 cases); Young's modulus 18% low and 21% (29 cases); index 1% high and 3% (34 cases); dielectric constant κ 3% low and 37% (76 cases); Tauc gap 13% low and 23% (31 cases, and 1 with no value). Over amorphous materials of all sorts, they were 1% high and 2% for 50 bond lengths, and 1% high and 13% for 53 coordination numbers. No formation energy or thermal conductivity was compared.", "properties": {"density": {"bar": "met", "least_change_taken_as_resolved": "12%"}, "Young's modulus": {"bar": "missed, with an error in a change of 21% (23% among films), against a bar of 11% and 64% for predicting no change", "least_change_taken_as_resolved": "26%"}, "refractive index": {"bar": "missed, with an error in a change of 4.1% among films, against a bar of 3.5% and 19% for predicting no change", "least_change_taken_as_resolved": "7%"}, "dielectric constant κ": {"bar": "missed, with an error in a change of 37% (45% among films), against a bar of 15% and 90% for predicting no change", "least_change_taken_as_resolved": "57%"}, "mean bond length": {"bar": "missed, with an error in a change of 2.7% among films, against a bar of 2% and 22% for predicting no change", "least_change_taken_as_resolved": "4%"}, "mean coordination number": {"bar": "missed, with an error in a change of 13% (15% among films), against a bar of 10% and 69% for predicting no change", "least_change_taken_as_resolved": "17%"}}}, "density_g_per_cm3": {"mean": 4.731, "standard_error": 0.04, "cells": 6}, "youngs_modulus_gpa": {"mean": 96.815, "standard_error": 6.893, "cells": 5}, "refractive_index": {"mean": 1.809, "standard_error": 0.011, "cells": 4}, "static_dielectric_constant": {"mean": 9.813, "standard_error": 0.536, "cells": 4}, "tauc_gap_ev": {"mean": 3.37, "standard_error": 0.058, "cells": 4}, "mean_coordination": {"mean": 4.907, "standard_error": 0.028, "cells": 6}, "mean_bond_length_angstrom": {"mean": 1.947, "standard_error": 0.003, "cells": 6}, "formation_energy_ev_per_atom": {"mean": -2.409, "standard_error": 0.013, "cells": 6}, "reuss_lower_bound_on_youngs_modulus_gpa": 85.394, "neighbours": {"Al": {"O": {"number": 4.557, "median_distance_angstrom": 1.807}}, "In": {"O": {"number": 5.457, "median_distance_angstrom": 2.143}}, "O": {"Al": {"number": 0.734, "median_distance_angstrom": 1.807}, "In": {"number": 1.166, "median_distance_angstrom": 2.143}, "Si": {"number": 0.554, "median_distance_angstrom": 1.631}, "Sn": {"number": 0.459, "median_distance_angstrom": 2.052}}, "Si": {"O": {"number": 4.038, "median_distance_angstrom": 1.631}}, "Sn": {"O": {"number": 5.613, "median_distance_angstrom": 2.052}}}, "spectrum": {"note": "Near and below the gap it includes the defect states that so fast a quench leaves.", "photon_energy_ev": [2.4, 2.9, 3.4, 3.9, 4.4, 4.9, 5.4, 5.9, 6.4], "epsilon_2": [0.0, 0.0, 0.014, 0.101, 0.307, 0.6, 0.884, 1.124, 1.289]}, "notes_on_the_results": {"remarks": ["Cell 1 gave no elastic constants. They came out unstable, which this method's noise can cause.", "HSE06's highest filled and lowest empty levels at Γ, which may be a defect's, lie 3.21, 3.27, 3.08, 3.27 eV apart in the cells. It puts the six levels on each side of the gap 1.16 eV further apart, on average, than r²SCAN does.", "Tauc's line is fitted to the cells' mean r²SCAN spectrum of independent electrons, raised by that much, where α is 30,000 to 200,000 cm⁻¹. α first reaches 10,000 cm⁻¹ at 3.90 eV and 100,000 cm⁻¹ at 5.25 eV.", "The cells' own indices are 1.835, 1.813, 1.806, 1.782, and those cells' mean density is 4.737 g/cm³."]}, "run_times": ["melt and quench on the learned potential PET-MAD-S 1.6 (with VASP's single points, to correct its pressure), 6 runs (99 to 102 atoms): 2,763 to 4,845 s each on 16 vCPUs (AMD EPYC, Intel Xeon).", "r²SCAN+rVV10 relaxation in VASP, 6 runs (99 to 102 atoms): 516 to 4,507 s each on 16 vCPUs (AMD EPYC, Intel Xeon).", "r²SCAN response to a field in VASP, 4 runs (99 to 102 atoms): 898 to 2,248 s each on 16 vCPUs (AMD EPYC, Intel Xeon).", "r²SCAN+rVV10 force constants in VASP, 4 runs (99 to 102 atoms): 571 to 1,429 s each on 16 vCPUs (AMD EPYC, Intel Xeon).", "r²SCAN+rVV10 elastic constants in VASP, with no result: 983 s on 16 vCPUs (Intel Xeon).", "HSE06 levels in VASP, 4 runs (99 to 102 atoms): 131 to 280 s each on 16 vCPUs (AMD EPYC, Intel Xeon).", "r²SCAN optical spectrum in VASP, 4 runs (99 to 102 atoms): 1,244 to 1,596 s each on 16 vCPUs (AMD EPYC).", "r²SCAN+rVV10 elastic constants in VASP, 5 runs (99 to 102 atoms): 1,428 to 1,815 s each on 16 vCPUs (AMD EPYC)."]}